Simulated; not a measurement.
{"formula": "Pt12GaSn3", "space_group": "P4/mmm", "property": "optical response and colour of a metal", "method": {"name": "r²SCAN", "program": "dft", "known_error": "In our tests on 21 metals, its reflectance near 633 nm missed the measured one by 4 percentage points in the median, but by 19 to 28 in copper, TiN and AuAl₂, and in an earlier test by 38 in VN."}, "notes": ["The spectrum is that of independent particles, without local fields or spin–orbit coupling. The free electrons' damping isn't calculated, but taken as 0.1 eV. The transitions between bands are smeared by 0.1 eV, and their lifetimes, which would smooth peaks and dips, are left out.", "A reflectance is a flat surface's at normal incidence, and the colour is that of its mirror reflection in daylight. They and ε are means over polarisations. The film is free-standing and has that mean ε, and the sunlight is AM1.5G. The sphere is far smaller than the wavelength, and a value for a range is a mean over photon energy.", "The lowest plasmon is taken as the first energy at which ε₁ rises through zero with an ε₂ under 2, or under 5 if that zero is sharp. The strongest peak of energy loss can lie far higher. Over 8 eV ε₁ often grazes zero, so the plasmon can be many eV wide, and another zero could have counted. Its energy hasn't been tested against measurement."], "structure": {"cell": {"a": 3.999, "c": 15.964}, "sites": [["Pt", "1a", 0, 0, 0], ["Pt", "1b", 0, 0, 0.5], ["Pt", "2g", 0, 0, 0.2468], ["Pt", "4i", 0, 0.5, 0.1187], ["Pt", "4i", 0, 0.5, 0.373], ["Ga", "1c", 0.5, 0.5, 0], ["Sn", "1d", 0.5, 0.5, 0.5], ["Sn", "2h", 0.5, 0.5, 0.2442]], "relaxed_in": "r²SCAN", "starting_structure": "a calculated one from the Alexandria database"}, "values": {"unscreened_plasma_energy_of_free_electrons_eV": 2.09, "least_unscreened_plasma_energy_over_polarisations_eV": 1.42, "polarisation_of_plasmon_and_onset": "across c", "lowest_plasmon_eV": 22.48, "interband_onset_eV": null, "reflectance_percent": {"450 nm": 60, "550 nm": 62, "633 nm": 63, "650 nm": 63}, "permittivity_at_633_nm": {"ε1": 11, "ε2": 45}, "interband_ε2": {"0.5 eV": 15, "0.75 eV": 14, "1 eV": 20, "1.25 eV": 31, "1.5 eV": 31, "2 eV": 44, "3 eV": 18, "5 eV": 8.3}, "colour_CIELAB": {"L*": 83, "a*": -1, "b*": 2, "C*": 2}, "sunlight_absorbed_by_an_opaque_piece_percent": 42, "daylight_through_a_10_nm_film_percent": 10, "width_of_hyperbolic_range_eV": 0.0, "absorption_of_a_small_sphere_in_water_um2_per_um3": {"400 to 700 nm": 9.5, "700 to 1350 nm": 2.0}, "mean_interband_ε2_from_800_to_2500_nm": 22}, "ground_state": {"method": "r²SCAN", "program": "dft", "energy_above_hull_meV_per_atom": 0, "magnetic_order": "none"}, "notes_on_the_results": {"notes": ["The free electrons' plasma energy is 2.09 eV (2.4 across c and 1.4 along c). The plasmon is given for light polarised across c, where the crystal conducts best. That polarisation's ε₁ first rises through zero at 0.37 eV, but with an ε₂ of 28 that is too damped to count as a plasmon. The lowest zero that is sharp, or has little loss, is the plasmon at 22.48 eV.", "Up to 8 eV, the mean ε₂ of the transitions between bands has a local peak of 46 at 1.9 eV. For light polarised across c, the ε₂ of the transitions between bands is already over 1 at 0.3 eV, the lowest energy that is looked at, so no onset is given. A clear window, in which it stays under 1 just above the plasmon, is looked for only where the plasmon lies under 5 eV.", "The absorption of a small sphere of it in water has no strong, clear peak between 0.5 and 5 eV, but rises to 57 μm² per μm³ by 5 eV. The sphere's plasmon needs ε₁ near −3.5 and a small ε₂.", "From 5.57 eV to 5.78 eV, ε₁ is negative for one polarisation and positive for another, and that is the widest of several such stretches. But to count as hyperbolic it has to be larger in size than ε₂ in both, and no such range is 0.05 eV wide. Within that stretch it comes nearest at 5.64 eV, where ε is 0.23 + 7.1i across c and −0.14 + 7.3i along c.", "The remaining notes are on the crystal's structure and ground state.", "Spin–orbit coupling takes the ground state's density of states at the Fermi level from 0.35 to 0.43 per eV per atom."]}, "run_times": {"this_property": ["r²SCAN single point with independent-particle optics (16 atoms, 256 k-points, 128-point k-mesh for the optics, 277 bands, k·p interpolation between the k-points): 5.1 min on 4 vCPUs (Intel Xeon)."]}}